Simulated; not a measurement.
{"formula": "LiH", "space_group": "Fm-3m", "property": "the thermal expansion, the Grüneisen parameter, and the volume and bulk modulus when warm", "method": {"name": "quasi-harmonic phonons, starting from the crystal as relaxed in r²SCAN", "program": "The DFT code; the learned potential PET-OMAD; the learned potential PET-MAD; the learned potential PET-OMat", "settings": {"functional": "PBEsol", "axes": false}, "run_in": "PBEsol", "by_quantity": ["bulk modulus: PBEsol, Reuss's bound at 300 K, on the crystal relaxed again in that", "Grüneisen parameter, linear thermal expansion: PBEsol, quasi-harmonic to first order, at 300 K, on the crystal relaxed again in that", "heat capacity: PBEsol, quasi-harmonic to first order, at constant pressure, with the electrons' part, if any, at 300 K, on the crystal relaxed again in that"], "in_general": "Phonons at a few wavevectors are calculated with the crystal pulled and pushed, after relaxing it in the chosen functional. Grüneisen's relation gives the expansion, at the volume of 0 K. Further anharmonicity and magnetic disorder are left out. For 50 simple crystals at 300 K, PBEsol and r²SCAN were typically 5–10% off measurement, and one time in ten a quarter off (Adachi, 2009; Corruccini and Gniewek, 1961; others). The DFT code gives the forces and stresses. Our own scripts take the compliance and the phonons by finite differences, and sum over the modes. Learned potentials, on structures that they relaxed, usually guide the choice of wavevectors and swelling.", "caveats": ["Learned potentials only chose its wavevectors and screened its stability.", "Here the full approximation takes each frequency as a straight line in the strain. In our test on seven cubic crystals, a fifth to a third of its rise over the first-order value came from that simplification.", "This first-order formula was chosen here over the full quasi-harmonic one because it matched measured expansions better, and this crystal may have been among those compared."]}, "caution": "Some of these results are doubtful; see the notes after them.", "values": {"mean_linear_thermal_expansion_at_300_K_by_PBEsol_in_10⁻⁶/K": 35.1, "mean_linear_thermal_expansion_from_300_to_1000_K_by_PBEsol_in_10⁻⁶/K": null, "mean_Grüneisen_parameter_at_300_K_by_PBEsol": 1.17, "thermal_pressure_coefficient_at_300_K_by_PBEsol_in_MPa/K": 3.3, "Reuss_bulk_modulus_at_300_K_by_PBEsol_in_GPa": "30.0 (and 36.8 at 0 K without vibrations)", "heat_capacity_at_constant_pressure_at_300_K_by_PBEsol_in_J/(K·mol_of_atoms)": 14.7, "volume_at_300_K_with_vibrations_by_PBEsol_in_Å³_per_atom": "8.51 (and 7.88 without them)", "mean_linear_thermal_expansion_at_300_K_in_the_full_quasi-harmonic_approximation_by_PBEsol_in_10⁻⁶/K": 39.2, "share_of_the_positive_part_of_the_expansion_at_300_K_that_modes_with_a_negative_Grüneisen_parameter_cancel_by_PBEsol_in_%": 0}, "structure": {"cell": {"a": 4.006}, "sites": [["Li", "4a", 0, 0, 0], ["H", "4b", 0.5, 0.5, 0.5]], "relaxed_in": "r²SCAN", "starting_structure": "a measured one, of the deuterated compound, from the Crystallography Open Database"}, "notes_on_the_results": {"notes": ["Thermal expansion, quasi-harmonic to first order, in the DFT code with PBEsol, after relaxing the crystal again in that method, to 7.88 Å³ per atom. The phonons are frozen waves at 2 special wavevectors, in supercells of up to 8 atoms, with the crystal pulled and pushed by up to 0.8%. The wavevectors were chosen by the learned potentials PET-OMAD and PET-MAD, which give 25.4 and 30.4 × 10⁻⁶/K for the mean coefficient, on structures that the potentials relaxed and DFT didn't. In our tests such a set typically missed a denser one's mean coefficient by 1%, and one time in ten by 4%.", "At 300 K the mean linear coefficient is 35.1 × 10⁻⁶/K. The mean coefficient is 8.5 at 100 K, 24.3 at 200 K, 42.2 at 400 K and 46.7 at 500 K. By 700 K its mean length has changed by over 1.7%, beyond which this first-order theory isn't trusted. At face value, and if the crystal stays solid, it gives 51.6 at 700 K, 54.7 at 1000 K, 56.0 at 1300 K and an average of 49.0 from 300 to 1000 K, which isn't counted as a result. The modes and the stiffness are kept as at 0 K, so a real crystal's coefficient usually rises further when hot.", "At 300 K the coefficient is the mean Grüneisen parameter, 1.17, times the heat capacity, 2.81 J/(K cm³), over three times the bulk modulus, 31.3 GPa by Reuss's bound, all at the volume that zero-point motion gives at 0 K. The first two multiply to the thermal pressure coefficient, by which the pressure rises at fixed volume: 3.30 MPa/K. The full quasi-harmonic approximation, which lets the crystal soften as it swells, gives 39.2 × 10⁻⁶/K, and in insulators tends to overshoot. Here the full approximation takes each frequency as a straight line in the strain. In our test on seven cubic crystals, a fifth to a third of its rise over the first-order value came from that simplification.", "The lower half of the modes, at 314 cm⁻¹ on average and with 98% of their kinetic energy on Li, have a Grüneisen parameter of 1.22, and add 26.4 × 10⁻⁶/K to the mean coefficient. For the upper half (836 cm⁻¹, 98% on H) those are 1.06 and 8.7. In our test, a finer set of wavevectors typically moved such a parameter by under 0.1, but by up to 0.4, and a frequency by up to 6%. No mode at these wavevectors has a negative Grüneisen parameter.", "Zero-point motion changes the static crystal's volume by +6.50%, and warming to 300 K by a further +1.49%, which makes 8.51 Å³ per atom. That takes the bulk modulus from the static crystal's 36.8 GPa to 30.0. The heat capacity at 300 K is 14.2 J/(K·mol of atoms) at constant volume, and 14.7 at constant pressure.", "The calculated modes' frequencies follow, in cm⁻¹ at the volume of 0 K, with each one's Grüneisen parameter under an even pressure in brackets. At q = (1/4, 1/4, 1/4), which stands for 25.0% of the zone: 2 × 194 (1.29), 344 (0.78), 2 × 682 (1.40), 1034 (0.66). At q = (3/4, 1/4, 1/4), which stands for 75.0% of the zone: 284 (1.25), 313 (1.34), 417 (1.15), 758 (1.13), 818 (0.97), 969 (0.72). Here q is in the reciprocal axes of the conventional cell.", "In DFT the crystal is stable at the wavevectors that were calculated, near the volume that zero-point motion gives it, and hasn't been tested elsewhere. It is stable throughout the zone in the learned potentials PET-OMAD, PET-MAD and PET-OMat, on structures that the potentials relaxed and DFT didn't. Left out are defects, melting and other changes of phase, and any anharmonicity beyond the modes' shift with strain."], "on_the_method": {"caveats": ["The wavevectors were chosen by the learned potentials PET-OMAD and PET-MAD, which give 25.4 and 30.4 × 10⁻⁶/K for the mean coefficient, on structures that the potentials relaxed and DFT didn't. In our tests such a set typically missed a denser one's mean coefficient by 1%, and one time in ten by 4%.", "For the upper half (836 cm⁻¹, 98% on H) those are 1.06 and 8.7. In our test, a finer set of wavevectors typically moved such a parameter by under 0.1, but by up to 0.4, and a frequency by up to 6%."]}}, "run_times": {"this_calculation": ["PBEsol single point, 14 runs: from 1 s (2 atoms, 11×11×11 k-mesh) to 3 s (8 atoms, 280 k-points) on 4 vCPUs (Intel Xeon), summing to 19 s.", "PBEsol relaxation (2 atoms, 8×8×8 k-mesh, 4 steps): 3 s on 4 vCPUs (Intel Xeon).", "The learned potential PET-OMAD, relaxation, and quasi-harmonic phonons in supercells (2-atom unit cell): 27 s on 4 vCPUs (AMD EPYC).", "The learned potential PET-MAD, relaxation, and quasi-harmonic phonons in supercells (2-atom unit cell): 28 s on 4 vCPUs (AMD EPYC).", "The learned potential PET-OMat, relaxation, and quasi-harmonic phonons in supercells (2-atom unit cell): 28 s on 4 vCPUs (AMD EPYC).", "Together these used 7.0 vCPU-minutes."]}}